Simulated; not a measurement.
{"formula": "Ti5TaC4", "space_group": "C2/m", "property": "surface energy and work function", "of": {"face": "(1 0 0)", "termination": "Ti2C, with TiTaC2 at 2.16 Å beneath it as cut"}, "method": {"name": "r²SCAN on a slab", "program": "dft", "known_error": "In our r²SCAN tests, work functions were 0.2 eV too low on average and up to 0.7 (37 faces of 16 crystals), and five elements' mean surface energies within 21% of measurement; compounds' are untested."}, "notes": ["The surface stress is rough: in our test on one face of a metal, it went from 0.8 to 1.9 N/m with the mesh and the thickness.", "The cut breaks 41.8 Ti–Ti (2.95 to 3.11 Å) and 10.5 Ti–C (2.11 Å) bonds per nm², for the two new faces together.", "The slab is bare and stoichiometric. A learned potential (PET-OMat) chose its cut and starting positions, from which r²SCAN relaxed it. A reconstruction may have been missed, and no other thickness was tried.", "The values leave out spin–orbit coupling."], "caution": "Some of these results are doubtful; see the notes after them.", "values": {"surface_energy_J_per_m2": 1.83, "work_function_eV": 3.53, "tensile_surface_stress_averaged_over_directions_N_per_m": 2.2, "outer_atoms_move_out_from_slab_middle_A": {"Ti": -0.06, "C": 0.05}}, "structure": {"cell": {"a": 13.271, "b": 3.101, "c": 6.17, "beta": 105.03}, "sites": [["Ti", "2a", 0, 0, 0], ["Ti", "4i", 0.3318, 0, 0.1785], ["Ti", "4i", 0.335, 0, 0.648], ["Ta", "2c", 0, 0, 0.5], ["C", "4i", 0.1715, 0, 0.5933], ["C", "4i", 0.496, 0, 0.2411]], "relaxed_in": "r²SCAN", "starting_structure": "a calculated one from the Alexandria database", "slab": {"atoms": 40, "thickness_A": 12.8, "surface_cell": {"a": 3.1, "b": 12.34, "gamma": 90.0}}}, "ground_state": {"method": "r²SCAN", "program": "dft", "energy_above_hull_meV_per_atom": 67, "magnetic_order": "antiferromagnetic"}, "notes_on_the_results": {"notes": ["The slab loses the crystal's weak moments, of up to 0.17 μB, so its energy is counted from the crystal without them. A run can lose moments even where they would lower its energy, so a slab with moments may be lower.", "The remaining notes are on the crystal's structure and ground state.", "Only some starts reach its moments, and DFT often gives such a metal moments that the real one lacks, so this one's may not be real."]}, "run_times": {"this_property": ["The learned potential PET-OMat, first guess at the structure, which DFT may not use (20 atoms): 10 s on 4 vCPUs (AMD EPYC).", "The learned potential PET-OMat, screening and relaxations of candidate slabs, 4 runs: from 69 s (at most 96 atoms, 1 face) to 4.9 min (at most 157 atoms, 7 faces) on 16 vCPUs (AMD EPYC), summing to 12 min.", "r²SCAN relaxation in a fixed cell, 6 runs (spin-polarised, cell with vacuum): from 1.7 min (20 atoms, 72 k-points, 6 steps) to 8.8 min (60 atoms, 36 k-points, 7 steps) on 16 vCPUs (AMD EPYC), summing to 25 min.", "r²SCAN single point, 10 runs: from 35 s (40 atoms, 90 k-points, cell with vacuum) to 9.6 min (60 atoms, 72 k-points, spin-polarised, cell with vacuum) on 16 vCPUs (AMD EPYC), summing to 36 min.", "Together these used 20 vCPU-hours.", "These runs were for 5 cuts of its faces together."]}}